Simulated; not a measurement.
{"formula": "V4AuAl3", "space_group": "Immm", "property": "Mössbauer parameters", "of": {"nucleus": "197Au"}, "method": {"name": "r²SCAN", "program": "dft", "known_error": "Those of linear gold(I) were 11 to 38% too small, and those of square-planar gold(III) up to 1.9 mm/s off, most of all where the measured one is near zero. These runs use the DFT code's usual PAW data, as the ground state did."}, "notes": ["The hyperfine field rests on the calculated magnetic order, leaves out its orbital and dipolar parts, which can be as large, and isn't given as a value. It has hardly been tested at this nucleus, and may be several times off.", "Spin–orbit coupling is left out, which can move the gradients at and beside Au. In our tests it moved some heavy elements' by next to nothing, and Bi's in Bi₂Se₃ by over half.", "The gradients are those of the magnetic state, whose order, uneven filling of the orbitals or slight distortion can give a site a gradient or an asymmetry that the structure's symmetry forbids.", "The line was fitted to shifts from −1.47 to +2.45 mm/s, so one outside that range may be further off.", "The remaining notes are on the crystal's structure and ground state.", "r²SCAN can give a metal moments that are too large, or that the real one lacks, and can choose the wrong order."], "caution": "The crystal's structure or ground state is in some doubt; see the notes after the results.", "structure": {"cell": {"a": 4.267, "b": 4.468, "c": 12.181}, "sites": [["V", "4i", 0, 0, 0.254], ["V", "4j", 0.5, 0, 0.3652], ["Au", "2a", 0, 0, 0], ["Al", "2c", 0.5, 0.5, 0], ["Al", "4j", 0.5, 0, 0.1337]], "relaxed_in": "r²SCAN", "starting_structure": "a calculated one from the Alexandria database"}, "values": {"sites": {"Au": {"isomer_shift_mm_per_s": null, "quadrupole_splitting_mm_per_s": 2.21, "Vzz_1e21_V_per_m2": 20.9, "asymmetry": 0.05, "Vzz_axis": "along a", "contact_hyperfine_field_T": null}}}, "ground_state": {"method": "r²SCAN", "program": "dft", "energy_above_hull_meV_per_atom": null, "magnetic_order": "antiferromagnetic"}, "notes_on_the_results": {"notes": ["The parameters are for atoms at rest. Velocities are for the γ ray of 77.3 keV. The splitting has the sign of eQVzz, for the ground level's tabulated quadrupole moment Q of +547 mb (Stone, IAEA, INDC(NDS)-0833, 2021).", "At Au the isomer shift comes out as +3.80 mm/s.", "At Au the calculation gives a contact hyperfine field of size 5.7 T.", "By Löwdin's projections in the DFT code, Au's d orbitals hold 9.51 electrons, and dxy + dx²−y² − (dxz + dyz)/2 − dz² is −0.01, with z along the axis of Vzz. These counts move charge from anions to cations, so they compare only between sites with like neighbours, and to about 0.03 electron. A positive imbalance makes Vzz more positive, but uneven p orbitals, which aren't counted, often outweigh it.", "The isomer shift is against a source in Pt, from the density at the nucleus by a straight line that is fitted to the measured shifts of 12 sites. It misses those by nearly a fifth of their range, so the shift isn't given as a value.", "The remaining notes are on the crystal's structure and ground state.", "In its magnetic order, a distortion shifts atoms by up to 0.02 Å, which is averaged out in the structure that is given.", "We don't give the energy above the hull, which is in doubt."]}, "run_times": {"this_property": ["r²SCAN single point with electric field gradients (16 atoms, 875 k-points, spin-polarised): 60 s on 16 vCPUs (Intel Xeon).", "r²SCAN single point with electric field gradients on a coarser k-mesh as a check (16 atoms, 432 k-points, spin-polarised): 56 s on 16 vCPUs (Intel Xeon).", "r²SCAN single point (16 atoms, 400 k-points, spin-polarised): 44 s on 16 vCPUs (AMD EPYC).", "Together these used 43 vCPU-minutes."]}}